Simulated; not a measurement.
{"reaction": "SeH(NHMe) → SeH2 + HN=CH2", "what": "β-Hydride elimination from NHMe in hydrido(methylamido)selenium, in the gas", "ligands": {"NHMe": "methylamido"}, "about": "Each species is calculated as one uncharged molecule in vacuum, in its lowest form found, whatever its form in a real solid, liquid or vapour. Molecules are chosen to fill series, and some have never been made.", "series": ["β-Hydride elimination from NHMe in MH(NHMe), in the gas", "β-Hydride elimination from X in SeHX, in the gas"], "method": {"program": "The DFT code, in Gaussian basis sets, with all electrons and scalar relativity (X2C).", "structures": "Shapes, conformers and spins were searched with the learned potential OrbMol-v2. The lowest few of each spin were then relaxed in PBE0-D3(BJ), which also gave the harmonic vibrations. That used x2c-TZVPPall on C and H, and the energies' basis on other atoms.", "energies": "Single points on those structures, each with a search for lower electronic states, in x2c-TZVPPall (quadruple zeta from K on) with added diffuse functions, and with no counterpoise correction. Open shells are unrestricted, and so is a singlet where that lowers it. Each species has the spin that is lowest in ωB97M-V, which is the main method. ωB97M(2) is a double hybrid.", "CCSD(T)": "On restricted Hartree–Fock orbitals, in x2c-TZVPPall, plus MP2's change on going to x2c-QZVPPall with added diffuse functions. Hf to Hg instead have cc-pwCVTZ-PP and cc-pwCVQZ-PP, with core potentials. The valence is correlated, with any shells just under it, and the rest is frozen. It isn't extrapolated to a complete basis.", "thermal_terms": "An ideal gas at 1 bar, of rigid rotors with PBE0-D3(BJ)'s unscaled harmonic vibrations. The entropy of modes under about 100 cm⁻¹ is damped by Grimme's formula. Only one conformer counts, so entropies and free energies of floppy molecules are rough. All the methods share these terms, and the spin–orbit shift.", "charges_and_bond_orders": "Intrinsic charges and spin populations come from the DFT code's own form of intrinsic atomic orbitals, and bond orders are Wiberg–Mayer indices in similar orbitals.", "spin_orbit_coupling": "Only degenerate radicals' first-order lowering is counted, from their PBE0 orbitals, or for a free atom from the DFT code's built-in PBE atom."}, "check_against_measurements": "This kind of step is unchecked, as the check had no such case. On 16 measured enthalpies of reductive elimination (of H2, CH4, SiH4 or a halogen, mostly from groups 13 and 14), ωB97M-V is off by a mean of 11 kJ/mol (3.7%), and passes the marks that were set beforehand.", "check_of_the_search": "Of 139 random reactions that were searched again, with 2.5 times the effort and other random starts, 0 of 263 species and 2 of 32 saddles came out over 4 kJ/mol lower. The largest fall in a barrier was 41 kJ/mol (13%). The reaction enthalpies moved by a mean of 0.1 kJ/mol (0.04%). That leaves out 1 whose repeat hadn't ended.", "products_less_reactants": {"enthalpy_at_298_K_kJ_per_mol": {"ωB97M-V": 26.5, "PBE0-D3(BJ)": 40.2, "r²SCAN-D4": 31.6, "ωB97M(2)": 27.7, "CCSD(T)": 20.0}, "agreement": "The 5 values agree on its sign. They span 20 kJ/mol, or 76% of ωB97M-V's.", "its_parts_kJ_per_mol": {"ωB97M-V electronic energy": 43.5, "spin–orbit shift": 0.0, "PBE0-D3(BJ) zero-point energy": -22.6, "heating to 298 K": 5.6}, "PBE0-D3(BJ)_entropy_at_298_K_J_per_mol_K": 148, "ωB97M-V_Gibbs_energy_at_1_bar_kJ_per_mol": {"298 K": -18, "500 K": -47, "700 K": -77}, "D3(BJ)_dispersion's_part_of_PBE0's_value_kJ_per_mol": 6.2}, "barrier": {"path": "One step, in the reactant's spin, in which a hydrogen moves from the ligand's β carbon to the centre, through a four-membered ring. No other mechanism was searched, and one may be faster.", "no_result": "The learned potential OrbMol-v2 found a saddle point, but neither PBE0-D3(BJ) nor ωB97M-V gave one from it that joins these reactants and products. That doesn't show that there is none."}, "species": [{"species": "SeH(NHMe)", "name": "hydrido(methylamido)selenium", "formula": "CH5NSe", "spin": "singlet", "starts_relaxed": {"by the learned potential": 24, "by DFT, until clearly higher": 4}, "in_PBE0-D3(BJ)": {"bonds_to_the_centre": [{"ligand": "H", "count": 1, "distances_Å": {"Se–H": 1.484}, "bond_order": 0.94, "relaxed_force_constant_N_per_m": 308, "ligand's_intrinsic_charge_e": 0.03}, {"ligand": "NHMe", "count": 1, "distances_Å": {"Se–N": 1.837}, "bond_order": 0.98, "relaxed_force_constant_N_per_m": 287, "ligand's_intrinsic_charge_e": -0.18}], "angles_degrees": {"H–Se–N": [100]}, "centre's_charge_e": {"intrinsic": 0.15, "Bader": 0.45}, "dipole_moment_D": 1.67, "highest_filled_level_eV": -6.7, "orbital_gap_eV": 6.16, "zero_point_energy_kJ_per_mol": 163.4, "entropy_at_298_K_J_per_mol_K": 298, "strongest_harmonic_infrared_bands_[cm⁻¹,km/mol]": [[564, 47], [856, 35], [2300, 62], [2993, 62], [3078, 29]], "atoms_Å": "Se 0.000 0.000 0.000; H -0.233 1.037 1.036; C -0.447 2.081 -1.804; N 0.512 1.071 -1.402; H -0.054 2.611 -2.676; H -0.674 2.817 -1.022; H -1.379 1.595 -2.092; H 1.415 1.473 -1.198"}}, {"species": "SeH2", "name": "selenium dihydride", "formula": "H2Se", "spin": "singlet", "starts_relaxed": {"by the learned potential": 8, "by DFT, until clearly higher": 3}, "in_PBE0-D3(BJ)": {"bonds_to_the_centre": [{"ligand": "H", "count": 2, "distances_Å": {"Se–H": 1.464}, "bond_order": 0.99, "relaxed_force_constant_N_per_m": 351, "ligand's_intrinsic_charge_e": 0.09}], "angles_degrees": {"H–Se–H": [91]}, "centre's_charge_e": {"intrinsic": -0.17, "Bader": 0.18}, "dipole_moment_D": 0.64, "highest_filled_level_eV": -7.11, "orbital_gap_eV": 6.62, "zero_point_energy_kJ_per_mol": 35.6, "entropy_at_298_K_J_per_mol_K": 219, "strongest_harmonic_infrared_bands_[cm⁻¹,km/mol]": [[1059, 2], [2441, 8], [2455, 7]], "atoms_Å": "Se 0.000 0.000 0.000; H -1.178 -0.353 -0.796; H -0.634 1.249 0.429"}}, {"species": "HN=CH2", "name": "methanimine", "formula": "CH3N", "smiles": "C=N", "spin": "singlet"}], "run_times": ["search over shapes, conformers and spins, with the learned potential OrbMol-v2, 3 runs (3 to 8 atoms): 10 to 32 s each on 4 vCPUs (AMD EPYC, Intel Xeon).", "PBE0-D3(BJ) relaxations and vibrations, in the DFT code, 3 runs (3 to 8 atoms): 16 to 169 s each on 4 vCPUs (AMD EPYC).", "single points in four functionals, with PBE0's charges and bond orders, in the DFT code, 3 runs (3 to 8 atoms): 9 to 65 s each on 4 vCPUs (AMD EPYC).", "CCSD(T) in a triple-zeta basis, and MP2 in a quadruple-zeta one, in the DFT code (8 atoms): 21 s on 8 vCPUs (AMD EPYC).", "CCSD(T) in a triple-zeta basis, and MP2 in a quadruple-zeta one, in the DFT code, 2 runs (3 to 5 atoms): 4 to 10 s each on 4 vCPUs (AMD EPYC).", "search for the saddle point, with the learned potential OrbMol-v2 (8 atoms): 81 s on 4 vCPUs (AMD EPYC).", "PBE0-D3(BJ) saddle search and vibrations, in the DFT code (8 atoms): 1,214 s on 4 vCPUs (AMD EPYC).", "ωB97M-V saddle search, relaxations and vibrations, in the DFT code (8 atoms): 851 s on 4 vCPUs (AMD EPYC)."]}